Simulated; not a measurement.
{"formula": "Ga5As3S3", "space_group": "Pmm2", "property": "Bader charges", "method": {"name": "r²SCAN, with Bader's analysis of the density", "program": "our DFT code", "known_error": "In our tests on over 100 crystals, our DFT code's and VASP's mean charges of an element differed by 0.01 e in the median, and by about 0.3 e at most, in perchlorates, where our DFT code's match a calculation with all the electrons."}, "notes": ["Sites are numbered by element in the order of the structure's list, and are given only where an element's atoms differ by 0.05 e or more.", "A Bader charge is not an oxidation state: in a salt it's usually smaller, and in an alloy it also counts how the atoms share the space.", "Our own script averages the atoms' charges, and gives any maximum of the density on a bond between two like atoms of a non-metal or metalloid to those atoms.", "The remaining notes are on the crystal's structure and ground state.", "The gap in r²SCAN is typically 20 to 30% too narrow, by our tests."], "values": {"mean_charges_e": {"Ga": 0.99, "As": -0.77, "S": -0.88}, "charges_of_unlike_sites_e": {"Ga1": 0.77, "Ga2": 1.18, "Ga3": 0.9}, "mean_basin_volumes_Å3": {"Ga": 15.0, "As": 28.2, "S": 30.6}}, "structure": {"cell": {"a": 3.884, "b": 11.606, "c": 5.577}, "sites": [["Ga", "1a", 0, 0, 0], ["Ga", "2g", 0, 0.3454, 0.0274], ["Ga", "2h", 0.5, 0.1748, 0.5042], ["As", "1c", 0.5, 0, 0.2597], ["As", "2g", 0, 0.1767, 0.7627], ["S", "1b", 0, 0.5, 0.7964], ["S", "2h", 0.5, 0.3401, 0.2738]], "relaxed_in": "r²SCAN", "starting_structure": "a calculated one, made by putting other elements into a structure from the Materials Project or the Crystallography Open Database and relaxing it with the learned potential PET-OMat"}, "ground_state": {"method": "r²SCAN", "program": "our DFT code", "energy_above_hull_meV_per_atom": 20, "magnetic_order": "none"}, "run_times": {"this_property": ["Our DFT code, r²SCAN single point with Bader charges (11 atoms, 160 k-points): 28 s on 4 vCPUs (AMD EPYC)."]}}